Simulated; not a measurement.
{"formula": "Sr6Zn5In", "space_group": "Cmmm", "property": "relaxed structure and formation energy", "method": {"name": "r²SCAN", "program": "dft", "known_error": "On alloys and other crystals with few anions or none in our tests, it missed measured formation enthalpies by 0.05 eV per atom and volumes by 1.5% on average. Its competing phases and elements may have used any of our builds. Put on one zero, their energies agreed within 0.13 meV per atom in nine of ten, but about one magnetic run in fifty ended in another state."}, "notes": ["A learned potential took the relaxation's first steps, and DFT finished it. No distortion of lower symmetry was looked for, except any that an order of spins or orbitals brings, so the crystal may be unstable against one.", "The hull is built from a list of measured and predicted phases of these elements, in the same method. Most of those were relaxed by a learned potential and then loosely by DFT, which in a few left the potential's cell as it was.", "The states at the Fermi level are averaged over about 0.1 eV.", "A label such as Sr1 counts that element's sites, in the structure's order.", "The formation energy is relative to fcc Sr (ferromagnetic in r²SCAN, unlike the real metal; the moments lower that metal by about 8 meV per Sr atom), hcp Zn and tetragonal In.", "Our list of phases has no other structure of this formula, so none was compared."], "structure": {"cell": {"a": 5.512, "b": 16.554, "c": 7.921}, "sites": [["Sr", "4k", 0, 0, 0.2417], ["Sr", "8n", 0, 0.3311, 0.2468], ["Zn", "2b", 0.5, 0, 0], ["Zn", "4i", 0, 0.1672, 0], ["Zn", "4j", 0, 0.1602, 0.5], ["In", "2c", 0.5, 0, 0.5]], "relaxed_in": "r²SCAN", "before_relaxation": {"source": "a calculated one from the Alexandria database", "space_group": "Cmmm", "cell": {"a": 5.534, "b": 16.583, "c": 8.021}, "sites": [["Sr", "4k", 0, 0, 0.2422], ["Sr", "8n", 0, 0.3313, 0.2467], ["Zn", "2b", 0.5, 0, 0], ["Zn", "4i", 0, 0.1665, 0], ["Zn", "4j", 0, 0.1606, 0.5], ["In", "2c", 0.5, 0, 0.5]]}}, "values": {"formation_energy_eV_per_atom": -0.227, "energy_above_hull_meV_per_atom": 46, "cohesive_energy_eV_per_atom": 1.94, "band_gap_eV": 0.0, "states_at_fermi_level_per_eV_per_atom": 0.67, "unenhanced_sommerfeld_coefficient_mJ_per_K2_per_mol_of_atoms": 1.57, "density_g_per_cm3": 4.45, "volume_Å3_per_atom": 30.12, "magnetic_order": "none", "dimensions_of_bonding": 3, "is_polar": false, "nearest_neighbours_Å": {"Sr–Zn": 3.34, "Sr–In": 3.43}, "neighbours": {"Sr1": "6 Zn (2 at 3.35, 2 at 3.36 and 2 at 3.37 Å), 2 In at 3.43 Å and 5 Sr (1 at 3.83 and 4 at 3.93 Å)", "Sr2": "7 Zn at 3.34 to 3.47 Å, 1 In at 3.44 Å and 6 Sr at 3.85 to 4.01 Å", "Zn1": "8 Sr (4 at 3.36 and 4 at 3.41 Å)", "Zn2": "8 Sr (2 at 3.34, 2 at 3.37 and 4 at 3.38 Å) [cube]", "Zn3": "8 Sr (2 at 3.35, 4 at 3.41 and 2 at 3.47 Å)", "In": "8 Sr (4 at 3.43 and 4 at 3.44 Å)"}, "shortest_distances_of_other_pairs_Å": {"Zn–In": 3.82, "Zn–Zn": 3.89}, "lowest_mixture_of_other_formulas": [{"formula": "SrZn2", "space_group": "Imma", "share_of_atoms": 0.386, "formation_energy_eV_per_atom": -0.246, "structure_is_from": "the Materials Project"}, {"formula": "SrZn", "space_group": "Pnma", "share_of_atoms": 0.318, "formation_energy_eV_per_atom": -0.201, "structure_is_from": "the Materials Project"}, {"formula": "Sr28In11", "space_group": "Imm2", "share_of_atoms": 0.295, "formation_energy_eV_per_atom": -0.388, "structure_is_from": "the Materials Project"}], "energy_above_that_mixture_meV_per_atom": 46}, "notes_on_the_results": {"notes": ["The relaxed crystal is itself among the listed phases, one from Alexandria.", "No lower state came from starting with parallel or opposed spins. The first, coarse run had moments, which died in the relaxation."]}, "run_times": {"relaxation_and_ground_state": ["The learned potential PET-MAD, first guess at the structure, which DFT may not use (12 atoms): 11 s on 4 vCPUs (AMD EPYC).", "r²SCAN single point, 2 runs (12 atoms): 19 s (120 k-points, light settings) and 24 s (24 k-points, spin-polarised) on 4 vCPUs (Intel Xeon).", "r²SCAN single point, 9 runs: from 5 s (12 atoms, 300 k-points) to 28 s (12 atoms, 120 k-points, spin-polarised, light settings) on 16 vCPUs, summing to 2.5 min.", "r²SCAN relaxation, 3 runs (12 atoms, 4 steps): from 14 s (300 k-points) to 51 s (120 k-points, spin-polarised) on 16 vCPUs, summing to 94 s.", "r²SCAN single point with band energies (12 atoms, 144 k-points, bands at 124 k-points): 10 s on 16 vCPUs (AMD EPYC).", "Together these used 71 vCPU-minutes."]}}